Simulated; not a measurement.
{"formula": "MgHg3Se4", "space_group": "P-43m", "property": "point defect", "of": {"defect": "N on Se's site"}, "method": {"name": "r²SCAN+rVV10 supercell at one k-point, searched from several starting structures in PBEsol, corrected for its size, and set against HSE06's band edges", "program": "VASP 6.6.1, with our DFT code for the band edges and the permittivity, and pydefect 0.10.1 for the correction", "known_error": "Twenty-four acceptors' levels were 0.26 eV from measured ones on average, and mostly too deep; formation energies were 0.5 eV off for Schottky and Frenkel pairs, nearly all in halides, and a like calculation of neutral oxygen vacancies was 0.8 eV off."}, "notes": ["Charges from +3 to −1 were calculated, in a supercell of 48 atoms whose images lie 10.5 Å apart. There, at one mean-value k-point, away from Γ, VASP relaxed 15 defect structures with PBEsol, and then, with r²SCAN+rVV10, the best at each charge that the defect held. A relaxation stops, often at its first step in the second functional, once it is predicted to gain under 4 meV more in the first or 8 meV in the second, and that gain is counted. One that runs out of steps may have up to 50 meV left. The size correction (after Kumagai and Oba) uses a static permittivity of 18.2, from our DFT code's perturbation theory with r²SCAN. That functional gives this crystal a direct gap of only 0.33 eV, so the permittivity is a rough one, from a coarse k-mesh that avoids the points of high symmetry.", "Only the nearest neighbours are listed, so longer bonds may be left out.", "The remaining notes are on the crystal's structure and ground state.", "The ground state's two gaps alone don't show whether spin–orbit coupling has inverted the bands."], "caution": "Some of these results are doubtful; see the notes after them.", "structure": {"cell": {"a": 6.089}, "sites": [["Mg", "1a", 0, 0, 0], ["Hg", "3c", 0, 0.5, 0.5], ["Se", "4e", 0.2437, 0.2437, 0.2437]], "relaxed_in": "r²SCAN+rVV10", "starting_structure": "a calculated one, made by putting other elements into a structure from the Materials Project or the Crystallography Open Database and relaxing it with the learned potential PET-OMat"}, "values": {"stable_charges": null, "transition_levels": null, "formation_energy_with_fermi_level_at_valence_band_top_eV": null, "formation_energy_with_fermi_level_in_mid_gap_eV": null}, "ground_state": {"method": "r²SCAN+rVV10", "program": "our DFT code", "energy_above_hull_meV_per_atom": 37, "magnetic_order": "none"}, "notes_on_the_results": {"notes": ["The band edges are HSE06's, by our DFT code, 0.8 eV apart. Aligned by the mean electrostatic potential, HSE06's valence-band top lies 0.25 eV below r²SCAN+rVV10's, and its conduction-band bottom 0.23 eV above r²SCAN+rVV10's, whose gap is 0.28 eV with the supercell's settings. These values leave out spin–orbit coupling, which narrows the ground state's gap by 0.10 eV. Unless it is said below, a deep level stays put while those edges move, so its depth changes by that edge's shift.", "The defect's levels aren't settled, since at a charge of +3 the whole cell rearranged. Started from the same rearrangement, the perfect supercell gains nothing that matters in PBEsol, so the rearrangement is the defect's own, and reaches too far for this cell.", "The study goes on without counting those runs of the defect, so none of the numbers below is settled. That leaves no calculated state at a charge of +3, though one there may be stable. It may lie far lower, so any formation energy below may be far too high, and any charge beyond those that were calculated is a guess. As the Fermi level rises through the gap, the defect's charge goes from +2 to −1. (+2/−1) lies 0.10 eV above the valence-band top and 0.66 eV below the conduction-band bottom. It takes more than one electron at once, but there the charge +1 lies 0.03 eV higher and 0 lies 0.08 eV higher by a hydrogen-like estimate, so near that a negative U isn't shown.", "At a charge of −1, it has 1 Mg at 2.02 Å and 3 Hg at 2.20 Å, where Se had 1 Mg at 2.57 Å and 3 Hg at 2.66 Å. At a charge of +2, with one unpaired electron and 64% of the atoms' spin on one N and one Se, it has 1 Se at 1.86 Å, 1 Mg at 2.07 Å and 2 Hg at 2.29 to 2.45 Å, where Se had 1 Mg at 2.57 Å and 3 Hg at 2.66 Å (of which 1 Hg is now 4.40 Å away), and lies 1.2 Å off the site, and one Se atom has moved 1.2 Å towards the defect's site.", "Formation energy, not settled: 3.75 eV with the Fermi level in mid-gap (3.82 eV at the valence-band top and 3.36 eV at the conduction-band bottom), under the conditions of growth that favour the defect most, with chemical potentials, counted from the elements at 0 K, of −1.03 eV for N and −0.51 eV for Se, in equilibrium with elemental Hg, N₂ gas at 1000 K and 1 bar and solid HgSe from the Materials Project. These energies put the crystal 37 meV per atom above its competing phases of other formulas, so it is taken as level with them, which narrows the chemical potentials' range or fixes them.", "At a charge of +3 at least one starting structure didn't settle, or rearranged the whole cell, and is left out. That near the valence-band top, and at so high a charge, (+2/−1) may not lie in the gap at all, given the error of the correction for the cell's size.", "These further numbers aren't settled. A state at a charge of +3 isn't counted, since the whole cell rearranged. If it is counted, then by r²SCAN+rVV10's own states, at +3, +2, +1, 0 and −1, (+3/−1) lies 0.26 eV above the valence-band top.", "Another form of this crystal is 1 meV per atom lower, so this one may be unstable to a distortion that this supercell can't hold.", "The remaining notes are on the crystal's structure and ground state.", "In r²SCAN+rVV10, a gap as narrow as this crystal's is often half the real one, or less."]}, "run_times": {"this_property": ["Our DFT code, r²SCAN single point, 2 runs (8 atoms): 5 s (54 k-points) and 7 s (256 k-points) on 4 vCPUs (AMD EPYC).", "Our DFT code, r²SCAN single point with band energies, 3 runs (8 atoms, 5×5×5 k-mesh): from 6 s (bands at 2 k-points) to 10 s (bands at 36 k-points) on 4 vCPUs (AMD EPYC), summing to 25 s.", "Our DFT code, HSE06 single point with band energies (8 atoms, 5×5×5 k-mesh, bands at 1 k-point): 47 s on 16 vCPUs (AMD EPYC).", "Our DFT code, r²SCAN single point with band energies (8 atoms, 5×5×5 k-mesh, bands at 4 k-points): 7 s on 4 vCPUs (AMD EPYC).", "Our DFT code, r²SCAN DFPT permittivity and Born charges with their ground state (8 atoms, 32 k-points): 3.6 min on 4 vCPUs (AMD EPYC).", "Our DFT code, r²SCAN DFPT Γ-point phonons with their ground state (8 atoms, 32 k-points): 11 min on 4 vCPUs (AMD EPYC).", "pydefect, finite-size charge corrections, 17 runs: 2 to 3 s each on 4 vCPUs (AMD EPYC), summing to 40 s.", "Its runs, timed or not, include those on the perfect crystal, and any on an element, but not those behind its hull of competing phases."]}}